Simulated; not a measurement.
{"formula": "CeZnAsN", "space_group": "R-3m", "property": "relaxed structure and formation energy", "method": {"name": "r²SCAN", "program": "dft", "known_error": "On compounds other than oxides and halides in our tests, it missed measured formation enthalpies by 0.06 eV per atom and volumes by 1.6% on average. Its competing phases and elements may have used any of our builds. Put on one zero, their energies agreed within 0.13 meV per atom in nine of ten, but about one magnetic run in fifty ended in another state."}, "notes": ["A learned potential took the relaxation's first steps, and DFT finished it. No distortion of lower symmetry was looked for, except any that an order of spins or orbitals brings, so the crystal may be unstable against one.", "The hull is built from a list of measured and predicted phases of these elements, in the same method. Most of those were relaxed by a learned potential and then loosely by DFT, which in a few left the potential's cell as it was.", "The formation energy is relative to fcc Ce, hcp Zn, black As (not its usual form) and N₂ molecules.", "Our list of phases has no other structure of this formula, so none was compared."], "caution": "Some of these results are doubtful; see the notes after them.", "structure": {"cell": {"a": 4.004, "c": 31.461}, "sites": [["Ce", "6c", 0, 0, 0.1227], ["Zn", "6c", 0, 0, 0.3045], ["As", "6c", 0, 0, 0.3878], ["N", "6c", 0, 0, 0.1939]], "relaxed_in": "r²SCAN", "before_relaxation": {"source": "a calculated one, made by putting other elements into a structure from the Materials Project or the Crystallography Open Database and relaxing it with the learned potential PET-OMat", "space_group": "R-3m", "cell": {"a": 4.031, "c": 31.612}, "sites": [["Ce", "6c", 0, 0, 0.1229], ["Zn", "6c", 0, 0, 0.3044], ["As", "6c", 0, 0, 0.3885], ["N", "6c", 0, 0, 0.1939]]}}, "values": {"formation_energy_eV_per_atom": -1.143, "energy_above_hull_meV_per_atom": 0, "cohesive_energy_eV_per_atom": 4.42, "band_gap_eV": 0.39, "gap_is_direct": false, "least_direct_gap_eV": 0.44, "density_g_per_cm3": 6.72, "volume_Å3_per_atom": 18.2, "magnetic_order": "none", "dimensions_of_bonding": 3, "is_polar": false, "nearest_neighbours_Å": {"Ce–N": 2.24, "Zn–As": 2.45}, "neighbours": {"Ce": "4 N (1 at 2.24 and 3 at 2.37 Å), 3 As at 3.16 Å and 3 Ce at 3.61 Å", "Zn": "4 As (3 at 2.45 and 1 at 2.62 Å) and 3 Zn at 2.94 Å [ZnAs₄ tetrahedron]", "As": "4 Zn (3 at 2.45 and 1 at 2.62 Å) and 3 Ce at 3.16 Å", "N": "4 Ce (1 at 2.24 and 3 at 2.37 Å)"}, "shortest_distances_of_other_pairs_Å": {"Ce–Zn": 3.75}, "lowest_mixture_of_other_formulas": [{"formula": "Ce3AsN3", "space_group": "C2/m", "share_of_atoms": 0.583, "formation_energy_eV_per_atom": -1.615, "structure_is_from": "Alexandria"}, {"formula": "Zn3As2", "space_group": "I4_1/acd", "share_of_atoms": 0.417, "formation_energy_eV_per_atom": -0.221, "structure_is_from": "the Materials Project"}], "energy_above_that_mixture_meV_per_atom": -109}, "notes_on_the_results": {"notes": ["With a gap as narrow as this crystal's, r²SCAN can put the wrong valley lowest, as it does in Ge.", "Through its 3 As and 4 N, Ce shares edges with 9 Ce and 3 Zn, and corners with 6 Zn. Through its 4 As, Zn shares edges with 3 Ce and 3 Zn, and corners with 6 Ce and 6 Zn (Zn–As–Zn 110°).", "The relaxed crystal is itself among the listed phases, one from our own calculations.", "No moments survive from a start with parallel spins.", "The band gap is indirect, from the zone-boundary point k = (0, 0, 1.5) to Γ. At their nearest, the two edges' k-points lie 0.30 Å⁻¹ apart. The least direct gap lies at Γ. Here k is in the reciprocal axes of the conventional cell.", "In r²SCAN, a gap as narrow as this crystal's is often half the real one, or less."]}, "run_times": {"relaxation_and_ground_state": ["r²SCAN single point, 3 runs (8 atoms): from 16 s (100 k-points, spin-polarised) to 21 s (392 k-points) on 4 vCPUs (Intel Xeon), summing to 54 s.", "r²SCAN relaxation (8 atoms, 169 k-points, 6 steps): 30 s on 4 vCPUs (Intel Xeon).", "r²SCAN single point with band energies, 2 runs (8 atoms, 169 k-points): 12 s (bands at 6 k-points) and 27 s (bands at 88 k-points) on 4 vCPUs (Intel Xeon).", "Together these used 8.2 vCPU-minutes."]}}